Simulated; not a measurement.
{"formula": "Ag3MnBr6Cl2", "space_group": "C2/m", "property": "orbital make-up of the electronic states", "method": {"name": "r²SCAN+U+rVV10 (U = 1.7 eV on Mn), with Löwdin's projections of the states", "program": "our DFT code", "known_error": "In our tests on eleven compounds of Cr to Ni, VASP's U, which acts on other orbitals than our DFT code's, gave the d states 1 to 9 points more of the valence edge, in one made the lowest empty state another band's, and moved the d states' centre up by up to 0.4 eV and the anion's p down by up to 0.6 in the five where those were compared, while another choice of orbitals often changes a share by 10 to 60% of itself."}, "notes": ["Our DFT code projects the states on free atoms' orbitals, made orthogonal by Löwdin's method, and our own script averages over energy, so counts and shares are approximate.", "A shell's centre is the mean energy of the middle 80% of its filled states, over all its element's atoms, and its marks are the means around their 10% and 90% points. Its count includes its share of the bonds, so a formally empty shell has one too.", "Energies are from the Fermi level, and states are counted down to −12 eV, or −17 for Br 4p and Cl 3p. A shell may have gaps between its marks, so its centre is a mean and needn't be a level. Weight in a distant band can pull a mark far out, and the centre too.", "The U lowers the filled states of the shell that it acts on and raises the empty ones, so these figures depend on its size.", "Densities of states are of both spins, and are converged to about 5%, except beside narrow peaks and in dips. Those at the Fermi level are averaged over about 0.1 eV, so beside a steep edge they take in its tail.", "The rest of the states lies in shells that aren't named, such as most elements' outer s, or in no orbital, as between the atoms. Most metals' empty p shells aren't projected on, so their neighbours' counts and shares take in part of that weight.", "These states are calculated without spin–orbit coupling, which would split Br 4p.", "The remaining notes are on the crystal's structure and ground state.", "r²SCAN+U+rVV10 can choose the wrong magnetic order, or give one to a crystal that really has none."], "caution": "The crystal's structure or ground state is in some doubt; see the notes after the results.", "structure": {"cell": {"a": 12.984, "b": 7.862, "c": 6.023, "beta": 92.52}, "sites": [["Ag", "2a", 0, 0, 0], ["Ag", "4f", 0.25, 0.25, 0.5], ["Mn", "2d", 0, 0.5, 0.5], ["Br", "4i", 0.3362, 0, 0.7435], ["Br", "8j", 0.0912, 0.2589, 0.7534], ["Cl", "4i", 0.1541, 0, 0.2394]], "relaxed_in": "r²SCAN+U+rVV10 (U = 1.7 eV on Mn)", "starting_structure": "a calculated one from the Alexandria database"}, "values": {"filled_shells": {"Ag 4d": {"electrons_per_atom": 9.6, "centre_eV": -3.46, "lower_mark_eV": -4.7, "upper_mark_eV": -1.5}, "Mn 3d": {"electrons_per_atom": 5.2, "centre_eV": -3.51, "lower_mark_eV": -4.5, "upper_mark_eV": -1.4}, "Br 4p": {"electrons_per_atom": 5.4, "centre_eV": -2.46, "lower_mark_eV": -4.6, "upper_mark_eV": -0.6}, "Cl 3p": {"electrons_per_atom": 5.5, "centre_eV": -2.24, "lower_mark_eV": -4.6, "upper_mark_eV": -0.7}}, "states_at_the_fermi_level_per_eV_per_atom": 0.59, "mean_states_per_eV_per_atom_in_ranges_from_the_fermi_level": {"−1.5 to 0 eV": 0.98, "−0.3 to 0 eV": 0.61, "0 to 0.3 eV": 0.63, "0 to 1.5 eV": 0.17}, "shares_at_the_fermi_level_percent": {"Br 4p": 58, "Ag 4d": 25, "Cl 3p": 12, "Mn 3d": 3, "the rest": 2}, "states_at_the_fermi_level_per_eV_per_atom_of_its_element": {"Ag 4d": 0.6, "Mn 3d": 0.2, "Br 4p": 0.68, "Cl 3p": 0.44}}, "ground_state": {"method": "r²SCAN+U+rVV10", "program": "our DFT code", "energy_above_hull_meV_per_atom": 79, "magnetic_order": "antiferromagnetic"}, "notes_on_the_results": {"notes": ["Within 1.5 eV of the Fermi level the density of states, per eV and atom and averaged over about 0.1 eV, is highest (1.39) at −0.95 eV. Within 1.5 eV of the Fermi level it is lowest (0.000) at the upper end of that range.", "The remaining notes are on the crystal's structure and ground state.", "The crystal's relaxation moved far from the starting structure.", "The electrons with a U may settle in several states, and this is the lowest that a search found in this cell.", "The crystal comes out as a metal with its U, which suits insulators: a U favours moments, and an order of charges or orbitals that would open a gap can be missed."]}, "run_times": {"this_property": ["Our DFT code, r²SCAN+U+rVV10 single point with density of states (24 atoms, 90 k-points, 495-point k-mesh for the density of states, spin-polarised): 8.3 min on 16 vCPUs (Intel Xeon)."]}}